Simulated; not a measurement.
{"formula": "BaMg2Pb2", "space_group": "P4/nmm", "property": "Seebeck coefficient against doping and temperature", "of": {"carriers": "holes"}, "method": {"name": "Boltzmann equation at a constant relaxation time, on r²SCAN's bands with spin–orbit coupling", "program": "The DFT code and BoltzTraP2 26.3.1", "known_error": "In our tests on six undoped semimetals at 300 K, it had the wrong sign in four, and missed the measured coefficients by 9 to 177 μV/K. In later tests with the DFT code on ScAs and WSi₂, whose bands overlap by over 1 eV, it had the right signs, and missed their small coefficients by up to 7 μV/K. Our only test on a doped crystal whose bands overlap by over 0.1 eV in r²SCAN was Cu₃SbSe₄, which is really a semiconductor, and there it missed measured coefficients by up to 340 μV/K. Our checks add no k-points between the lines that a note describes, so a value can occasionally be off by several times what they show, above all where many bands cross near an edge, as in a supercell."}, "notes": ["Each mass is that of one parabolic band with as many holes and the same conductivity or Seebeck coefficient. Those are of the holes alone, and count the undoped crystal's own among them.", "While one sign of carrier conducts, the coefficient depends on how the relaxation time changes with energy, and not on its length. The second set of values has scattering in proportion to the density of states, which in doped crystals missed measurements by more, nearly always falling short, and sometimes had the wrong sign. Among undoped semimetals it had the measured sign in CoSi, NbP, NbAs, TaAs and ScAs, but on r²SCAN's bands not in Fe₂VAl.", "Doping only moves the Fermi level in the static crystal's bands, which is crude at 10²¹ per cm³. Phonon drag and polarons are left out, and whether the crystal can be so doped or so heated isn't calculated."], "caution": "Some of these results are doubtful; see the notes after them.", "structure": {"origin_choice": 2, "cell": {"a": 4.985, "c": 12.297}, "sites": [["Ba", "2c", 0.25, 0.25, 0.25], ["Mg", "2a", 0.75, 0.25, 0], ["Mg", "2c", 0.25, 0.25, 0.6351], ["Pb", "2b", 0.75, 0.25, 0.5], ["Pb", "2c", 0.25, 0.25, 0.8661]], "relaxed_in": "r²SCAN", "starting_structure": "a measured one from the Crystallography Open Database"}, "values": {"net_doping_per_cm3": [1e+18, 1e+19, 1e+20, 1e+21], "seebeck_coefficient_microvolt_per_K": {"300 K": [-19, -19, -23, -58], "600 K": [-35, -35, -39, -63], "900 K": [-42, -42, -45, -60]}, "seebeck_coefficient_with_scattering_by_density_of_states_microvolt_per_K": {"300 K": [-37, -37, -42, -53], "600 K": [-57, -57, -61, -85], "900 K": [-69, -69, -72, -95]}, "seebeck_coefficient_by_axis_microvolt_per_K": {"a": {"300 K": [-19, -20, -24, -63], "600 K": [-37, -37, -41, -68], "900 K": [-44, -44, -47, -65]}, "c": {"300 K": [52, 52, 52, 23], "600 K": [77, 77, 75, 48], "900 K": [93, 93, 91, 64]}}, "conductivity_over_relaxation_time_1e18_per_ohm_m_s": {"300 K": [240, 240, 230, 110], "600 K": [230, 230, 220, 130], "900 K": [220, 220, 220, 150]}, "conductivity_over_relaxation_time_by_axis_1e18_per_ohm_m_s": {"a": {"300 K": [360, 360, 350, 150], "600 K": [340, 340, 330, 190], "900 K": [330, 330, 320, 220]}, "c": {"300 K": [9.2, 9.3, 10, 18], "600 K": [9.9, 9.9, 11, 18], "900 K": [10, 10, 11, 17]}}, "undoped_seebeck_coefficient_microvolt_per_K": {"300 K": -19, "600 K": -35, "900 K": -42}, "undoped_seebeck_coefficient_with_scattering_by_density_of_states_microvolt_per_K": {"300 K": -36, "600 K": -57, "900 K": -69}, "undoped_seebeck_coefficient_by_axis_microvolt_per_K": {"a": {"300 K": -19, "600 K": -36, "900 K": -44}, "c": {"300 K": 52, "600 K": 77, "900 K": 93}}, "undoped_conductivity_over_relaxation_time_1e18_per_ohm_m_s": {"300 K": 240, "600 K": 230, "900 K": 220}, "undoped_conductivity_over_relaxation_time_by_axis_1e18_per_ohm_m_s": {"a": {"300 K": 360, "600 K": 340, "900 K": 330}, "c": {"300 K": 9.2, "600 K": 9.9, "900 K": 10}}, "undoped_carriers_of_each_sign_per_cm3": {"300 K": 7.4e+20, "600 K": 7.6e+20, "900 K": 8e+20}, "fermi_level_below_the_valence_band_top_eV": {"300 K": [0.58, 0.58, 0.6, 0.71], "600 K": [0.58, 0.58, 0.59, 0.71], "900 K": [0.57, 0.57, 0.58, 0.7]}, "conductivity_mass_in_electron_masses": {"300 K": [0.87, 0.87, 0.87, 0.89], "600 K": [0.84, 0.84, 0.85, 0.82], "900 K": [0.81, 0.82, 0.82, 0.8]}, "seebeck_mass_in_electron_masses": {"300 K": [0.56, 0.56, 0.61, 1.5], "600 K": [0.74, 0.75, 0.81, 1.6], "900 K": [0.88, 0.89, 0.94, 1.4]}, "overlap_of_these_bands_eV": 0.85}, "ground_state": {"method": "r²SCAN", "program": "dft", "energy_above_hull_meV_per_atom": 0, "magnetic_order": "none"}, "notes_on_the_results": {"notes": ["The undoped crystal's own electrons and holes change the coefficient by 10 μV/K or more up to 10²¹ per cm³ at 300 K, up to 10²¹ at 600 K and up to 10²¹ at 900 K, and the second set's often at heavier doping and lower temperature too. Those values, of which some even have their sign reversed, hang on the overlap, and on giving electrons and holes the same relaxation time. r²SCAN can close a real gap. HSE06 gives these bands no gap.", "The bands have an overlap of 0.85 eV, against an overlap of 0.60 eV without spin–orbit coupling. A narrow gap or an overlap can change much with the method, and these results with it.", "The sums count the calculated bands' states within 1.2 eV of the band edges, with BoltzTraP2's limit on the Fermi function's argument (fd._FD_XMAX) set to 60. For the second set, our script finds the mean squared velocity at each energy in bins of 0.005 meV, on up to eight randomly shifted k-meshes.", "BoltzTraP2 interpolated the bands from 1,306 k-points that symmetry leaves distinct, and misses further points near the edges by about 4 meV. The crystal's lattice planes lie up to 12.3 Å apart, so each k-point near a band edge was put on a line of 16 across the zone, at right angles to those planes. As a check, the sums were repeated with lines of half as many, and with a Fourier series that is smoother from one line to the next, and on a coarser mesh of the interpolated bands, each time with other random shifts. That changes the given tables of Seebeck coefficients and conductivities by 5% or less, with a coefficient's size taken as at least 86 μV/K and at most 500.", "If the real crystal has a gap, even HSE06 may leave it too narrow or closed, since the structure was relaxed without one, which can move the bonds that set it.", "The undoped values hang on the overlap, and the coefficient above all on the assumption that electrons and holes have the same relaxation time.", "The values without an axis are for grains of all orientations side by side. It can conduct under 5% as well along c as it does at best, so the coefficient there is of little use, and a few carriers of the other sign can set it.", "No doping that was calculated gives the coefficient the carriers' own sign, so they have no power factor."]}, "run_times": {"this_property": ["r²SCAN+SOC single point with band energies, 4 runs (10 atoms, 196 k-points): from 19 s (bands at 24 k-points) to 78 s (bands at 265 k-points) on 16 vCPUs (AMD EPYC), summing to 3.1 min.", "r²SCAN+SOC single point with band energies, 3 runs (10 atoms, 196 k-points): from 73 s to 6.5 min (both of those: bands at 229 k-points) on 16 vCPUs (Intel Xeon), summing to 9.0 min.", "BoltzTraP2, band interpolation and Boltzmann transport, 4 runs (10 atoms, 11 bands): from 28 s (825 irreducible k-points) to 46 s (1,306 irreducible k-points) on 4 vCPUs (AMD EPYC), summing to 2.3 min.", "Together these used 3.4 vCPU-hours."]}}